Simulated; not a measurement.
{"formula": "CaSe", "space_group": "Fm-3m", "property": "point defect", "of": {"defect": "La on Ca's site"}, "method": {"name": "HSE06 supercell at one k-point, with the atoms held where r²SCAN+rVV10 left them after a search in PBEsol, and corrected for its size", "program": "VASP 6.6.1, with our DFT code for the band gap and the permittivities, and pydefect 0.10.1 for the correction"}, "notes": ["Charges from +1 to −3 were calculated, in a supercell of 54 atoms whose images lie 12.5 Å apart. There, at one mean-value k-point, away from Γ, VASP relaxed 17 defect structures with PBEsol, and then, with r²SCAN+rVV10, the best at each charge that the defect held. A relaxation stops, often at its first step in the second functional, once it is predicted to gain under 4 meV more in the first or 8 meV in the second, and that gain is counted. One that runs out of steps may have up to 50 meV left. The size correction (after Kumagai and Oba) uses a static permittivity of 10.8.", "Only the nearest neighbours are listed, so longer bonds may be left out.", "The remaining notes are on the crystal's structure and ground state.", "The gap in r²SCAN+rVV10 is typically 20 to 30% too narrow, by our tests."], "caution": "Some of these results are doubtful; see the notes after them.", "structure": {"cell": {"a": 5.908}, "sites": [["Ca", "4a", 0, 0, 0], ["Se", "4b", 0.5, 0.5, 0.5]], "relaxed_in": "r²SCAN+rVV10", "starting_structure": "a measured one from the Crystallography Open Database"}, "values": {"host_band_gap_eV": 2.97, "stable_charges": [1, 0], "transition_levels": [{"charges": "+1/0", "above_valence_band_eV": 2.92, "below_conduction_band_eV": 0.05, "kind": "shallow donor"}]}, "ground_state": {"method": "r²SCAN+rVV10", "program": "our DFT code", "energy_above_hull_meV_per_atom": 0, "magnetic_order": "none"}, "notes_on_the_results": {"notes": ["VASP then ran HSE06 on three of the defect's structures and on the perfect cell, with the atoms held. Those are the states that were stable in r²SCAN or might become so, with any other spin that lay lowest in PBEsol but that neither of the two could hold, and the hybrid hasn't tested any other charge. The valence-band top is the perfect cell's highest level, moved by r²SCAN's step from its k-point to the true top, and the gap of 3.0 eV is HSE06's by our DFT code.", "As the Fermi level rises through the gap, the defect's charge goes from +1 to 0. (+1/0) is shallow: no deeper state of its electron was found, and a hydrogen-like model with a calculated band mass of 0.39 free-electron masses binds it by roughly 0.046 eV. No negative state was found to be stable in the gap (though the crossing (+1/−1) lies only 0.15 eV inside the conduction band).", "Counting from the valence-band top, the study from r²SCAN+rVV10's energies, in the same gap, has (+1/0) shallow, about 0.046 eV from the conduction-band bottom by a hydrogen-like model.", "At a charge of +1, it has 6 Se at 2.97 Å, where Ca had 6 Se at 2.95 Å.", "Where La has a partly filled d or f shell, its levels are less sure, since its structures and spins come from semilocal functionals, and a hybrid too can misplace such a shell. At a charge of −1 the extra electrons spread widely from each of the search's usual starting structures that settled in PBEsol, whose conduction band lies too low. So three distorted starting structures were relaxed again at a k-point where that band lies 0.27 eV higher. None gave a settled structure with those electrons localised in the gap. A DX centre isn't ruled out.", "A shallow level's depth isn't the hybrid's own, since the model takes its mass and permittivity from the study in r²SCAN. HSE06 often makes so wide a gap too narrow, by a few tenths of an eV or, in the widest, by over 2 eV, so levels may lie further from one edge or both than is given, and one just inside the true gap may be missed."], "on_the_method": {"known_error": "Twenty donors' levels were 0.13 eV from measured ones on average, but the eight deeper than 0.1 eV were 0.3 off and the worst 1.2."}}, "run_times": {"this_property": ["Our DFT code, r²SCAN single point, 2 runs (2 atoms): 4 s (6×6×6 k-mesh) and 4 s (9×9×9 k-mesh) on 4 vCPUs (AMD EPYC).", "Our DFT code, r²SCAN single point with band energies, 2 runs (2 atoms, 6×6×6 k-mesh): 4 s (bands at 46 k-points) and 4 s (bands at 6 k-points) on 4 vCPUs (AMD EPYC).", "Our DFT code, HSE06 single point (2 atoms, 6×6×6 k-mesh): 4 s on 16 vCPUs (AMD EPYC).", "Our DFT code, r²SCAN single point with band energies (2 atoms, 7×7×7 k-mesh, bands at 4 k-points): 4 s on 4 vCPUs (AMD EPYC).", "Our DFT code, r²SCAN DFPT Γ-point phonons, permittivity and Born charges with their ground state (2 atoms, 6×6×6 k-mesh, further k-points of its own for the field's response): 11 s on 4 vCPUs (AMD EPYC).", "pydefect, finite-size charge corrections, 20 runs: 2 to 4 s each on 4 vCPUs, summing to 54 s.", "Its runs, timed or not, include those on the perfect crystal, and the semilocal search for the defect's structures."]}}